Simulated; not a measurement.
{"formula": "LaMo2O7F", "space_group": "P2/c", "property": "electric field gradients and quadrupole couplings", "method": {"name": "r²SCAN", "program": "dft", "known_error": "In our tests on 74 crystals, 83 quadrupole couplings of various elements lay typically 10% from the measured ones, and within 25% four times in five, though small ones can be far off."}, "notes": ["The gradients are for atoms at rest. Vzz is the tensor's principal value of largest size. A coupling is the size of eQVzz/h, for the isotope's tabulated quadrupole moment Q (Stone, IAEA, INDC(NDS)-0833, 2021). A site's number counts its element's sites in the structure's order.", "The remaining notes are on the crystal's structure and ground state.", "In a wide-gap oxide of Ti, V, Nb, Ta, Mo or W, the gap in r²SCAN is typically 0 to 15% below the measured edge of absorption, by our tests."], "caution": "Some of these results are doubtful; see the notes after them.", "structure": {"cell": {"a": 4.573, "b": 6.913, "c": 11.458, "beta": 90.78}, "sites": [["La", "2e", 0, 0.1849, 0.25], ["Mo", "4g", 0.1067, 0.3465, 0.5965], ["O", "2e", 0, 0.5562, 0.25], ["O", "4g", 0.0033, 0.3578, 0.4375], ["O", "4g", 0.0199, 0.106, 0.6252], ["O", "4g", 0.4774, 0.3561, 0.6002], ["F", "2f", 0.5, 0.1943, 0.25]], "relaxed_in": "r²SCAN", "starting_structure": "a guess, made by putting other elements into another crystal's structure, and relaxing or resizing it with learned potentials"}, "values": {"sites": {"La": {"Vzz_1e21_V_per_m2": -5.36, "asymmetry": 0.82, "Vzz_axis": "towards a neighbouring F", "isotope": "139La", "quadrupole_coupling_size_MHz": 26.7, "highest_NQR_line_MHz": 5.31}, "Mo": {"Vzz_1e21_V_per_m2": 12.1, "asymmetry": 0.39, "isotope": "95Mo", "quadrupole_coupling_size_MHz": 6.44, "highest_NQR_line_MHz": 1.88}, "O1": {"Vzz_1e21_V_per_m2": 7.04, "asymmetry": 0.16, "isotope": "17O", "quadrupole_coupling_size_MHz": 4.36, "highest_NQR_line_MHz": 1.3}, "O2": {"Vzz_1e21_V_per_m2": -3.65, "asymmetry": 0.64, "isotope": "17O", "quadrupole_coupling_size_MHz": 2.26, "highest_NQR_line_MHz": 0.636}, "O3": {"Vzz_1e21_V_per_m2": -3.36, "asymmetry": 0.98, "isotope": "17O", "quadrupole_coupling_size_MHz": 2.08, "highest_NQR_line_MHz": 0.553}, "O4": {"Vzz_1e21_V_per_m2": -1.96, "asymmetry": 0.35, "isotope": "17O", "quadrupole_coupling_size_MHz": 1.21, "highest_NQR_line_MHz": 0.355}, "F": {"Vzz_1e21_V_per_m2": 1.61, "asymmetry": 0.02}}}, "ground_state": {"method": "r²SCAN", "program": "dft", "energy_above_hull_meV_per_atom": 30, "magnetic_order": "none"}, "notes_on_the_results": {"notes": ["Where the asymmetry is near 1, Vzz's sign and axis say little."]}, "run_times": {"this_property": ["r²SCAN single point with electric field gradients (22 atoms, 112 k-points): 15 s on 16 vCPUs (AMD EPYC)."]}}